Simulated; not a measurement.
{"formula": "Y3SeS2", "space_group": "Immm", "property": "relaxed structure and formation energy", "method": {"name": "r²SCAN", "program": "dft", "known_error": "On compounds other than oxides and halides in our tests, it missed measured formation enthalpies by 0.06 eV per atom and volumes by 1.6% on average. Its competing phases and elements may have used any of our builds. Put on one zero, their energies agreed within 0.13 meV per atom in nine of ten, but about one magnetic run in fifty ended in another state."}, "notes": ["A learned potential took the relaxation's first steps, and DFT finished it. No distortion of lower symmetry was looked for, except any that an order of spins or orbitals brings, so the crystal may be unstable against one.", "The hull is built from a list of measured and predicted phases of these elements, in the same method. Most of those were relaxed by a learned potential and then loosely by DFT, which in a few left the potential's cell as it was.", "In our tests the cohesive energies of 22 transition metals missed by 0.4 eV per atom on average, and a compound carries its elements' errors in proportion.", "The states at the Fermi level are averaged over about 0.1 eV.", "A label such as Y1 counts that element's sites, in the structure's order.", "The formation energy is relative to hcp Y (ferromagnetic in r²SCAN, unlike the real metal; the moments lower that metal by about 40 meV per Y atom), trigonal Se and orthorhombic S₈."], "structure": {"cell": {"a": 3.963, "b": 5.605, "c": 11.898}, "sites": [["Y", "2a", 0, 0, 0], ["Y", "4i", 0, 0, 0.3224], ["Se", "2d", 0.5, 0, 0.5], ["S", "4j", 0.5, 0, 0.1634]], "relaxed_in": "r²SCAN", "before_relaxation": {"source": "a calculated one from the Alexandria database", "space_group": "Immm", "cell": {"a": 3.98, "b": 5.617, "c": 11.936}, "sites": [["Y", "2a", 0, 0, 0], ["Y", "4i", 0, 0, 0.322], ["Se", "2d", 0.5, 0, 0.5], ["S", "4j", 0.5, 0, 0.1632]]}}, "values": {"formation_energy_eV_per_atom": -2.172, "energy_above_hull_meV_per_atom": 19, "cohesive_energy_eV_per_atom": 5.64, "band_gap_eV": 0.0, "states_at_fermi_level_per_eV_per_atom": 0.46, "unenhanced_sommerfeld_coefficient_mJ_per_K2_per_mol_of_atoms": 1.07, "density_g_per_cm3": 5.15, "volume_Å3_per_atom": 22.02, "magnetic_order": "none", "dimensions_of_bonding": 3, "is_polar": false, "nearest_neighbours_Å": {"Y–S": 2.74, "Y–Se": 2.8}, "neighbours": {"Y1": "4 S at 2.78 Å and 2 Se at 2.80 Å [YS₄Se₂ octahedron]", "Y2": "4 S (2 at 2.74 and 2 at 2.81 Å) and 2 Se at 2.90 Å [YS₄Se₂ octahedron, angles 86 to 93°]", "Se": "6 Y (2 at 2.80 and 4 at 2.90 Å)", "S": "6 Y (2 at 2.74, 2 at 2.78 and 2 at 2.81 Å)"}, "shortest_distances_of_other_pairs_Å": {"Y–Y": 3.84}, "lowest_mixture_of_other_formulas": [{"formula": "Y4SeS3", "space_group": "P6_3/mmc", "share_of_atoms": 0.667, "formation_energy_eV_per_atom": -2.21, "structure_is_from": "Alexandria"}, {"formula": "Y2SeS", "space_group": "R-3m", "share_of_atoms": 0.333, "formation_energy_eV_per_atom": -2.153, "structure_is_from": "Alexandria"}], "energy_above_that_mixture_meV_per_atom": 19}, "notes_on_the_results": {"notes": ["Through its 2 Se and 4 S, each Y shares edges with 12 Y, and corners with 6 Y (Y–S/Se–Y 173 to 180°).", "Another structure of this formula, one from OQMD in space group P-3m1, lies 6 meV per atom below the crystal. That structure has a formation energy of −2.178 eV per atom and 22.0 Å³ per atom, and is listed with 6 atoms in its primitive cell. On its own mesh of k-points, that structure's gap is zero in r²SCAN.", "No lower state came from starting with parallel spins. The first, coarse run had moments, which died in the relaxation."]}, "run_times": {"relaxation_and_ground_state": ["The learned potential PET-MAD, first guess at the structure, which DFT may not use (6 atoms): 15 s on 4 vCPUs (AMD EPYC).", "r²SCAN single point, 5 runs (6 atoms): from 5 s (243 k-points, light settings) to 11 s (648 k-points) on 4 vCPUs (AMD EPYC), summing to 39 s.", "r²SCAN relaxation, 3 runs (6 atoms): from 13 s (320 k-points, spin-polarised, 6 steps) to 15 s (648 k-points, 5 steps) on 16 vCPUs (AMD EPYC), summing to 41 s.", "r²SCAN single point with band energies (6 atoms, 320 k-points, bands at 249 k-points): 8 s on 16 vCPUs (AMD EPYC).", "Together these used 17 vCPU-minutes."]}}